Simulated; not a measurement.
{"formula": "MgCd3Te4", "space_group": "I-42m", "property": "lattice thermal conductivity", "of": {"temperature_K": 300}, "method": {"name": "the phonons' Boltzmann equation with three-phonon, four-phonon and isotope scattering, and wave-like tunnelling between branches, on forces from r²SCAN+rVV10", "program": "The DFT code, phono3py 4.13 and FourPhonon 1.3, with our own scripts for the force constants", "known_error": "In our test of r²SCAN near 300 K on 44 crystals that are bonded in three dimensions, it lay typically 13% above single crystals' measured values and 50% above polycrystals', and one in ten was off by a factor of 2."}, "notes": ["Mg and Cd are ordered here on sites with like surroundings, over which a real sample may mix them at random. The conductivity is the ordered model's. Scattering by disorder is left out, so the disordered alloy's may be several times lower, above all where it mixes unlike masses.", "The conductivity is a mean over directions, for the perfect lattice as it is at 0 K, whether or not that survives to this temperature.", "The force constants were fitted to the forces in 140 randomly displaced supercells, with Born charges found by perturbation theory with r²SCAN.", "The strongest bonds set the cubic forces' share, which says little of a loosely held atom.", "The carriers' medians are weighted by the heat that each mode carries, and that of the free path needn't be the product of the other two. These medians follow whichever modes still carry the heat, so more scattering can raise them.", "Branches are counted from the lowest at each wavevector.", "The phonons' mesh has 1,210 wavevectors, and a listed mode's share of the heat is that of all its equivalent wavevectors together. The modes nearest Γ also stand for the longer waves that the mesh misses, so their shares, and those of the lowest frequencies, depend on the mesh. The four-phonon rates are sampled at random, so the lifetime and share of a mode that is scattered mostly that way can be far off.", "Tunnelling between branches is in the conductivity, and is left out of the shares of the heat and of the medians. Tunnelling isn't calculated again for any figure in grains, with one isotope or without four-phonon scattering.", "The grains' walls are taken to scatter every phonon.", "Wavevectors q are in the reciprocal axes of the conventional cell.", "The values leave out spin–orbit coupling.", "The remaining notes are on the crystal's structure and ground state.", "The gap in r²SCAN+rVV10 is typically 20 to 30% too narrow, by our tests.", "With spin–orbit coupling a gap in r²SCAN+rVV10 is usually too narrow, so it needn't be nearer the real one than the gap without."], "values": {"conductivity_W_per_m_K": 4.0, "conductivity_by_axis_W_per_m_K": {"a": 4.1, "b": 4.1, "c": 3.8}, "isotopically_pure_conductivity_W_per_m_K": 4.0, "conductivity_in_100_nm_grains_W_per_m_K": 1.8, "lattice_thermal_diffusivity_mm2_per_s": 3.4, "isochoric_heat_capacity_MJ_per_m3_K": 1.17, "heat_carriers": {"median_free_path_nm": 170, "median_speed_km_per_s": 1.6, "median_lifetime_ps": 93, "percent_of_heat_capacity_that_carries_half_the_heat": 0.65}, "frequency_below_which_heat_is_carried_cm-1": {"50%": 22, "90%": 52}, "percent_of_heat_by_frequency_cm-1": {"0 to 10": 15, "10 to 20": 27, "20 to 30": 34, "30 to 40": 9, "40 to 50": 5, "50 to 60": 3, "60 to 70": 2, "70 to 80": 1, "over 80": 5}, "percent_of_heat_by_branch": {"1": 31, "2": 31, "3": 20, "4": 2, "5": 2, "6": 2, "7 to 24": 12}, "modes_that_carry_the_most_heat": [{"branch": 3, "at": "q = (1/11, 0, 0)", "equivalent_wavevectors": 4, "frequency_cm-1": 15, "speed_km_per_s": 3.1, "lifetime_ps": 220, "percent_of_heat": 4.8}, {"branch": 2, "at": "q = (1/11, 0, 0)", "equivalent_wavevectors": 4, "frequency_cm-1": 9, "speed_km_per_s": 1.7, "lifetime_ps": 670, "percent_of_heat": 4.5}, {"branch": 1, "at": "q = (1/11, 0, 0)", "equivalent_wavevectors": 4, "frequency_cm-1": 8, "speed_km_per_s": 1.7, "lifetime_ps": 670, "percent_of_heat": 4.4}, {"branch": 3, "at": "q = (1/11, 0, 1/5)", "equivalent_wavevectors": 8, "frequency_cm-1": 23, "speed_km_per_s": 3.2, "lifetime_ps": 93, "percent_of_heat": 4.0}, {"branch": 3, "at": "q = (1/11, 1/11, 0)", "equivalent_wavevectors": 4, "frequency_cm-1": 22, "speed_km_per_s": 3.2, "lifetime_ps": 190, "percent_of_heat": 3.9}, {"branch": 3, "at": "q = (0, 0, 1/5)", "equivalent_wavevectors": 2, "frequency_cm-1": 16, "speed_km_per_s": 3.1, "lifetime_ps": 220, "percent_of_heat": 2.7}, {"branch": 2, "at": "q = (1/11, 0, 1/5)", "equivalent_wavevectors": 8, "frequency_cm-1": 14, "speed_km_per_s": 1.9, "lifetime_ps": 160, "percent_of_heat": 2.4}, {"branch": 2, "at": "q = (0, 0, 1/5)", "equivalent_wavevectors": 2, "frequency_cm-1": 9, "speed_km_per_s": 1.8, "lifetime_ps": 510, "percent_of_heat": 2.0}], "heat_capacity_weighted_anharmonic_linewidth_percent_of_frequency": 1.9, "cubic_forces_at_classical_thermal_displacements_percent_of_harmonic": 24, "four_phonon_percent_of_heat_carrying_phonons_scattering": 29, "tunnelling_percent_of_conductivity": 2}, "structure": {"cell": {"a": 6.497, "c": 12.993}, "sites": [["Mg", "2a", 0, 0, 0], ["Cd", "2b", 0, 0, 0.5], ["Cd", "4d", 0, 0.5, 0.25], ["Te", "8i", 0.2472, 0.2472, 0.1237]], "relaxed_in": "r²SCAN+rVV10", "starting_structure": "a calculated one from the Alexandria database"}, "ground_state": {"method": "r²SCAN+rVV10", "program": "dft", "energy_above_hull_meV_per_atom": 2, "magnetic_order": "none"}, "notes_on_the_results": {"notes": ["The conductivity would be 50% higher without four-phonon scattering, and 1% lower in the relaxation-time approximation.", "Our own correction for the longest sound waves, which phono3py's mesh samples poorly, gives 14% of the conductivity.", "A separate calculation of its harmonic spectrum, by frozen waves, found no imaginary mode at its own wavevectors."]}, "run_times": {"this_property": ["Drawing of randomly displaced supercells: 1 s on 4 vCPUs (AMD EPYC).", "r²SCAN+rVV10 single point, 110 runs: from 7 s (40 atoms, 4 k-points) to 22 s (32 atoms, 12 k-points) on 16 vCPUs (AMD EPYC), summing to 25 min.", "r²SCAN+rVV10 single point, 34 runs: from 15 s (24 atoms, 6 k-points) to 28 s (32 atoms, 4 k-points) on 4 vCPUs (AMD EPYC), summing to 12 min.", "r²SCAN DFPT permittivity and Born charges with their ground state (8 atoms, 75 k-points, 7×7×7 k-mesh for the density and further k-points of its own for the field's response): 45 s on 16 vCPUs (AMD EPYC).", "phono3py and FourPhonon, phonon Boltzmann transport with three-phonon scattering and randomly sampled four-phonon processes, after a fit of force constants to given forces (8 atoms, 1,210 three-phonon q-points): 3.4 min on 16 vCPUs (AMD EPYC).", "Together these used 8.5 vCPU-hours."]}}